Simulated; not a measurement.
{"formula": "LaInGa", "space_group": "Imma", "property": "orbital make-up of the electronic states", "method": {"name": "r²SCAN, with Löwdin's projections of the states", "program": "our DFT code", "known_error": "In our tests on 61 crystals, our DFT code and VASP agreed within 0.05 eV on a centre and 1 point on a share nine times in ten, but another choice of orbitals often changes a share by 10 to 60% of itself, and typically moves a centre by 0.1 eV, or by 0.3 for an early metal's d and 0.7 for a metal's p."}, "notes": ["Our DFT code projects the states on free atoms' orbitals, made orthogonal by Löwdin's method, and our own script averages over energy, so counts and shares are approximate.", "A shell's centre is the mean energy of the middle 80% of its filled states, over all its element's atoms, and its marks are the means around their 10% and 90% points. Its count includes its share of the bonds, so a formally empty shell has one too.", "Energies are from the Fermi level, and states are counted down to −12 eV, or −17 for La 5d, In 5s, In 5p, Ga 4s and Ga 4p. A shell may have gaps between its marks, so its centre is a mean and needn't be a level. Weight in a distant band can pull a mark far out, and the centre too.", "Densities of states are of both spins, and are converged to about 5%, except beside narrow peaks and in dips. Those at the Fermi level are averaged over about 0.1 eV, so beside a steep edge they take in its tail.", "The rest of the states lies in shells that aren't named, such as most elements' outer s, or in no orbital, as between the atoms. Most metals' empty p shells aren't projected on, so their neighbours' counts and shares take in part of that weight.", "The d shell of La is wide enough to take in part of the neighbours' states, so its weight in the filled states and at the Fermi level can be too high.", "The f shell of La is empty in the free atom, so its count is mixed in from other states, and its weight in the filled states and at the Fermi level depends much on the projection.", "These states are calculated without spin–orbit coupling, which would split In 5p."], "values": {"filled_shells": {"La 5d": {"electrons_per_atom": 2.0, "centre_eV": -1.59, "lower_mark_eV": -6.1, "upper_mark_eV": -0.2}, "La 4f": {"electrons_per_atom": 0.1, "centre_eV": -1.3, "lower_mark_eV": -4.3, "upper_mark_eV": -0.2}, "In 5s": {"electrons_per_atom": 1.0, "centre_eV": -6.03, "lower_mark_eV": -8.0, "upper_mark_eV": -3.0}, "In 5p": {"electrons_per_atom": 2.2, "centre_eV": -2.12, "lower_mark_eV": -6.2, "upper_mark_eV": -0.5}, "Ga 4s": {"electrons_per_atom": 1.0, "centre_eV": -6.67, "lower_mark_eV": -8.4, "upper_mark_eV": -3.3}, "Ga 4p": {"electrons_per_atom": 2.2, "centre_eV": -2.3, "lower_mark_eV": -6.4, "upper_mark_eV": -0.6}}, "states_at_the_fermi_level_per_eV_per_atom": 0.47, "mean_states_per_eV_per_atom_in_ranges_from_the_fermi_level": {"−1.5 to 0 eV": 0.74, "−0.3 to 0 eV": 0.51, "0 to 0.3 eV": 0.45, "0 to 1.5 eV": 0.51}, "shares_at_the_fermi_level_percent": {"La 5d": 62, "In 5p": 15, "Ga 4p": 14, "La 4f": 4, "Ga 4s": 1, "In 5s": 1, "the rest": 2}, "states_at_the_fermi_level_per_eV_per_atom_of_its_element": {"La 5d": 0.87, "La 4f": 0.063, "In 5s": 0.009, "In 5p": 0.21, "Ga 4s": 0.018, "Ga 4p": 0.2}}, "structure": {"cell": {"a": 4.529, "b": 9.075, "c": 7.848}, "sites": [["La", "4a", 0, 0, 0], ["In", "4e", 0, 0.25, 0.3478], ["Ga", "4e", 0, 0.25, 0.682]], "relaxed_in": "r²SCAN", "starting_structure": "a calculated one from the Alexandria database"}, "ground_state": {"method": "r²SCAN", "program": "our DFT code", "energy_above_hull_meV_per_atom": 51, "magnetic_order": "none"}, "notes_on_the_results": {"notes": ["Within 1.5 eV of the Fermi level the density of states, per eV and atom and averaged over about 0.1 eV, is highest (1.44) at −0.70 eV. It stays above half of that from −0.93 to −0.43 eV. Within 1.5 eV of the Fermi level it is lowest (0.17) at +0.90 eV."]}, "run_times": {"this_property": ["Our DFT code, r²SCAN single point with density of states (6 atoms, 9×9×9 k-mesh, 17×17×17 k-mesh for the density of states): 58 s on 16 vCPUs (Intel Xeon)."]}}